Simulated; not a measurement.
{"formula": "BaCu2F6", "space_group": "C2/m", "property": "Bader charges", "method": {"name": "r²SCAN+U (U = 3 eV on Cu), with Bader's analysis of the density", "program": "our DFT code", "known_error": "In our tests on over 100 crystals, our DFT code's and VASP's mean charges of an element differed by 0.01 e in the median, and by about 0.3 e at most, in perchlorates, where our DFT code's match a calculation with all the electrons."}, "notes": ["A Bader charge is not an oxidation state: in a salt it's usually smaller, and in an alloy it also counts how the atoms share the space.", "Our own script averages the atoms' charges, and gives any maximum of the density on a bond between two like atoms of a non-metal or metalloid to those atoms.", "The remaining notes are on the crystal's structure and ground state.", "In our tests on five chlorides and bromides, the gap in r²SCAN with a U was up to 1.5 eV too narrow. We have tested no fluoride, whose gap may be several eV too narrow.", "r²SCAN+U can choose the wrong magnetic order, or give one to a crystal that really has none.", "With a U, an order of the d orbitals can distort a crystal far more than it really does."], "values": {"mean_charges_e": {"Ba": 1.77, "Cu": 1.43, "F": -0.77}, "mean_basin_volumes_Å3": {"Ba": 26.2, "Cu": 9.1, "F": 15.6}}, "structure": {"cell": {"a": 5.65, "b": 8.931, "c": 5.573, "beta": 93.96}, "sites": [["Ba", "2a", 0, 0, 0], ["Cu", "4h", 0, 0.3329, 0.5], ["F", "4i", 0.3821, 0, 0.3002], ["F", "8j", 0.1662, 0.1924, 0.7056]], "relaxed_in": "r²SCAN+U (U = 3 eV on Cu)", "starting_structure": "a calculated one from the Alexandria database"}, "ground_state": {"method": "r²SCAN+U", "program": "our DFT code", "energy_above_hull_meV_per_atom": 38, "magnetic_order": "antiferromagnetic"}, "notes_on_the_results": {"notes": ["The remaining notes are on the crystal's structure and ground state.", "The crystal's relaxation began in space group P-31m with 9 atoms in the primitive cell, and didn't keep that symmetry."]}, "run_times": {"this_property": ["Our DFT code, r²SCAN+U single point with Bader charges (18 atoms, 144 k-points, spin-polarised): 51 s on 16 vCPUs (AMD EPYC)."]}}